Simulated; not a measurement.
{"material": "amorphous SiO₂/largely crystalline HfO₂ with an oxide layer of 75% Ti and 25% Be", "family": "dipole layers between amorphous silica and largely crystalline hafnia", "design": {"dopant": "Ti", "codopant": "Be", "share": 25}, "added_cations_1e14_per_cm2": {"Be": 1.81, "Ti": 5.44}, "method": "Learned potentials made this structure. NEP89 quenched the two films, and PET-MAD relaxed them, and then, with every mass set to 25 u, melted the middle of the stack at 5000 K, held it at 3200 K for 4.5 ps, cooled it to 1400 K in 9 ps and then to 100 K, and relaxed it. r²SCAN at 500 eV (PAW, Γ point, dipole correction) then relaxed it for up to 12 steps, towards 0.12 eV/Å. Atoms tagged 0 stayed where the potentials put them, and those tagged 2 moved as one body. The undoped stacks' and crystalline oxides' values were calculated beforehand in the DFT code, with the same PAW files. A threshold shift is the vacuum step of a blank, which is the same stack with a layer of HfO₂, less this stack's.", "check_against_measurements": "This method missed its check: for six elements, differences between mean shifts were 0.32 V off, where 0.25 was allowed and predicting no change gives 0.44. That supports a large change's direction, and not its size. The other quantities are unchecked. No measured shift was compared for Be. Measured with Ti alone, in other stacks: about +0.25 V for 1 nm of its oxide (Maeng et al., Applied Physics Letters 96, 082905, 2010).", "limits": "There is no silicon channel, gate metal or fixed charge, and the layer was put at the interface by hand. The potentials have no explicit long-range electrostatics. PET-MAD's energies favour large dipoles more than r²SCAN's do, so it probably exaggerates differences between layers. The slab's free faces can set its gap. The melt's height is fixed by an assumed volume for each oxide, which the added thickness mostly repeats.", "note": "This is one small glass. Its step scatters from glass to glass by 0.6 to 1.2 V, depending on the layer, so only the mean of many is a prediction. A state's shares are as the DFT code divides it among the atoms, and another division would give other shares.", "zero_of_the_shifts": "The blank only adds HfO₂ to HfO₂, which should shift nothing, yet its vacuum step lies 0.26 ± 0.05 V from that of the stack with no layer, for an unknown cause. So the zero of these shifts is unsure by about that much, and those from the blank were mostly more negative than the measured ones. This layer's mean shift is negative from the blank and positive from the stack with no layer, so the calculation doesn't show which way it moves a threshold.", "threshold_shift_of_all_cells_V": {"mean": -0.066, "standard_error": 0.066, "cells": 126, "mean_from_the_stack_with_no_layer": 0.199}, "r2SCAN": {"vacuum_step_hafnia_less_silica_eV": -1.856, "slab_gap_eV": 3.467, "highest_filled_state_shares": {"O": 0.95, "Si": 0.01, "Hf": 0.02, "Ti": 0.01, "Be": 0.0}, "lowest_empty_state_shares": {"O": 0.2, "Si": 0.0, "Hf": 0.02, "Ti": 0.77, "Be": 0.0}, "threshold_shift_V": 0.026, "largest_force_left_eV_per_angstrom": 0.097, "dopants": {"Be": {"effective_coordination_number": 3.81, "oxygen_bond_angstrom": 1.631, "share_of_its_oxygens_on_Si": 0.12, "share_of_its_oxygens_on_Hf": 1.0}, "Ti": {"effective_coordination_number": 4.41, "oxygen_bond_angstrom": 1.867, "share_of_its_oxygens_on_Si": 0.5, "share_of_its_oxygens_on_Hf": 0.54}}, "Si_O_Si_bridges": 40, "oxygens_on_one_Si": 16, "O_O_bonds": 0}, "structure_from_the_learned_potentials": {"cell_angstrom": [10.5, 10.5, 28.0], "elements": "O O Si O O Si O O O O Si Si O Si O O Si Si Si O Si O O O Si Si O O O O Si Si O O O O Si O O O O O Si O Si Si O Si O O O O Si O O O O O O O O Si O Si Si Si O O Si O O O O O Hf O O O O O O Hf Hf Hf Hf O Hf Hf O O O O O O O Hf O Hf O O O O O O Hf O Hf Hf O O Hf O Hf O O O O O Hf Hf Hf O O Hf O O O Hf O O O Hf Hf O O Hf O O O O Hf Hf O O O O O O O Ti Ti O O O Be O O O Ti Ti Be Ti O Ti O O", "tags": "1001110011011110011100101001010001101000000101000011000101100111111101012112212121111221111122222121122112221122212211111111222211122122121122221111111111111111111111", "positions_angstrom": [[2.881, 4.951, 14.652], [4.109, 6.675, 7.161], [1.584, 4.051, 7.684], [9.961, 0.642, 11.459], [9.519, 5.228, 11.525], [10.477, 5.263, 12.85], [2.352, 7.379, 5.408], [8.678, 5.124, 7.301], [3.331, 1.447, 10.103], [8.815, 3.599, 9.42], [1.629, 8.667, 6.128], [8.072, 1.007, 15.114], [9.139, 8.752, 12.237], [1.821, 8.525, 9.375], [6.511, 8.889, 11.845], [1.655, 8.47, 7.755], [7.398, 9.168, 8.217], [2.239, 9.436, 13.981], [8.725, 1.36, 12.212], [8.719, 4.389, 17.437], [3.836, 0.393, 5.986], [2.869, 3.189, 7.216], [0.247, 3.742, 13.439], [0.127, 3.354, 7.52], [7.696, 8.237, 12.769], [7.943, 5.652, 5.937], [7.91, 9.407, 5.117], [2.062, 7.03, 9.904], [6.96, 10.434, 7.297], [3.136, 9.447, 9.526], [5.672, 6.67, 7.581], [6.789, 10.482, 5.676], [5.194, 10.15, 5.436], [0.623, 9.104, 10.342], [1.486, 5.597, 12.264], [5.534, 3.272, 6.342], [10.456, 9.609, 11.742], [0.074, 8.82, 5.64], [6.182, 8.06, 8.276], [6.534, 6.389, 6.25], [7.602, 4.289, 5.065], [2.514, 9.981, 5.734], [3.943, 3.288, 5.987], [5.448, 0.024, 9.874], [9.007, 8.393, 5.843], [6.711, 10.093, 10.781], [3.984, 0.674, 7.591], [2.973, 6.073, 6.155], [8.116, 2.613, 6.968], [3.692, 1.853, 5.232], [2.922, 3.538, 11.645], [1.799, 4.374, 9.278], [9.042, 3.619, 7.816], [3.614, 4.779, 5.333], [7.008, 1.477, 5.032], [0.953, 9.625, 13.011], [8.846, 6.849, 5.29], [9.998, 6.181, 14.111], [8.102, 0.008, 16.447], [8.65, 8.45, 7.441], [5.913, 5.393, 8.549], [3.979, 0.271, 9.198], [8.571, 2.928, 11.945], [8.458, 4.165, 10.908], [4.068, 2.514, 11.069], [5.585, 4.812, 10.028], [8.286, 2.492, 15.773], [5.229, 6.384, 15.501], [7.038, 2.917, 5.802], [7.826, 9.619, 9.686], [1.665, 5.462, 6.906], [4.717, 1.962, 12.452], [0.426, 6.025, 22.962], [6.1, 4.258, 17.307], [2.47, 4.296, 18.904], [8.067, 7.767, 20.953], [5.346, 0.771, 21.148], [5.334, 2.471, 15.691], [8.111, 2.515, 22.907], [9.555, 9.84, 19.173], [0.421, 2.526, 22.967], [8.067, 7.653, 18.694], [4.907, 6.055, 17.485], [4.58, 1.064, 14.183], [4.921, 2.38, 17.719], [0.419, 9.528, 22.968], [6.819, 4.266, 22.535], [2.41, 7.564, 18.934], [8.982, 6.008, 19.431], [2.64, 1.958, 14.658], [6.986, 4.843, 10.851], [1.737, 9.476, 18.375], [8.067, 4.264, 20.949], [8.111, 9.512, 22.913], [5.346, 4.271, 21.145], [1.569, 7.777, 22.539], [0.096, 0.773, 21.151], [10.194, 3.065, 17.14], [2.817, 7.782, 20.952], [3.938, 2.759, 19.385], [9.134, 7.256, 16.997], [8.067, 0.763, 20.955], [5.346, 7.774, 21.147], [6.745, 2.475, 18.911], [3.565, 9.756, 17.174], [0.094, 7.776, 21.152], [4.231, 2.522, 21.434], [6.817, 7.767, 22.538], [5.138, 3.247, 10.092], [4.289, 5.625, 10.547], [1.567, 0.776, 22.542], [8.116, 6.011, 22.908], [9.482, 2.52, 21.436], [6.306, 8.313, 17.289], [5.67, 2.519, 22.962], [2.862, 9.528, 22.912], [7.676, 5.442, 15.357], [1.137, 2.838, 18.607], [7.514, 4.484, 18.933], [2.175, 3.556, 13.541], [0.619, 0.624, 18.715], [9.0, 0.987, 13.794], [0.347, 4.608, 16.175], [7.716, 0.679, 18.789], [2.818, 4.274, 20.949], [2.867, 6.026, 22.903], [2.864, 2.529, 22.911], [9.484, 6.02, 21.436], [3.166, 1.21, 17.154], [4.773, 9.711, 15.524], [3.916, 6.093, 19.336], [9.48, 9.523, 21.439], [6.816, 0.766, 22.539], [6.248, 4.106, 13.898], [5.674, 6.02, 22.959], [4.234, 6.023, 21.43], [1.337, 5.97, 18.847], [0.096, 4.271, 21.151], [5.68, 0.373, 17.794], [4.242, 9.177, 19.095], [1.572, 4.274, 22.537], [4.23, 9.523, 21.437], [5.669, 9.519, 22.966], [2.817, 0.78, 20.955], [7.039, 9.384, 19.362], [4.748, 6.402, 13.087], [6.607, 0.584, 14.546], [2.105, 10.027, 15.529], [3.493, 10.169, 13.29], [3.634, 6.544, 14.462], [6.353, 5.921, 13.885], [7.315, 8.487, 14.371], [7.315, 0.796, 11.65], [2.443, 7.856, 14.199], [1.994, 1.095, 15.934], [0.495, 1.194, 16.749], [3.661, 4.411, 17.342], [9.36, 1.967, 18.9], [6.56, 9.37, 15.782], [9.444, 5.851, 15.889], [5.726, 9.364, 18.562], [6.811, 3.723, 15.589], [3.396, 7.541, 17.15], [2.457, 5.426, 10.607], [6.55, 6.259, 18.763], [7.54, 6.637, 12.72]]}, "structure_after_r2SCAN": {"cell_angstrom": [10.5, 10.5, 28.0], "elements": "O O Si O O Si O O O O Si Si O Si O O Si Si Si O Si O O O Si Si O O O O Si Si O O O O Si O O O O O Si O Si Si O Si O O O O Si O O O O O O O O Si O Si Si Si O O Si O O O O O Hf O O O O O O Hf Hf Hf Hf O Hf Hf O O O O O O O Hf O Hf O O O O O O Hf O Hf Hf O O Hf O Hf O O O O O Hf Hf Hf O O Hf O O O Hf O O O Hf Hf O O Hf O O O O Hf Hf O O O O O O O Ti Ti O O O Be O O O Ti Ti Be Ti O Ti O O", "tags": "1001110011011110011100101001010001101000000101000011000101100111111101012112212121111221111122222121122112221122212211111111222211122122121122221111111111111111111111", "positions_angstrom": [[3.041, 5.085, 14.427], [4.109, 6.675, 7.161], [1.584, 4.051, 7.684], [9.968, 0.799, 11.254], [9.543, 5.324, 11.396], [10.463, 5.37, 12.746], [2.352, 7.379, 5.408], [8.678, 5.124, 7.301], [3.266, 1.466, 10.044], [8.789, 3.584, 9.412], [1.629, 8.667, 6.128], [8.08, 1.125, 14.919], [9.153, 8.922, 12.097], [1.845, 8.557, 9.352], [6.502, 9.107, 11.834], [1.655, 8.47, 7.755], [7.398, 9.168, 8.217], [2.223, 9.559, 13.765], [8.757, 1.485, 12.073], [8.707, 4.548, 17.145], [3.836, 0.393, 5.986], [2.869, 3.189, 7.216], [0.215, 3.877, 13.405], [0.127, 3.354, 7.52], [7.73, 8.398, 12.635], [7.943, 5.652, 5.937], [7.91, 9.407, 5.117], [2.056, 7.072, 9.905], [6.96, 10.434, 7.297], [3.182, 9.436, 9.518], [5.672, 6.67, 7.581], [6.789, 10.482, 5.676], [5.194, 10.15, 5.436], [0.627, 9.196, 10.23], [1.506, 5.636, 12.204], [5.534, 3.272, 6.342], [10.454, 9.773, 11.582], [0.074, 8.82, 5.64], [6.182, 8.06, 8.276], [6.534, 6.389, 6.25], [7.602, 4.289, 5.065], [2.514, 9.981, 5.734], [3.943, 3.288, 5.987], [5.447, 0.127, 9.817], [9.007, 8.393, 5.843], [6.717, 10.241, 10.708], [3.984, 0.674, 7.591], [2.973, 6.073, 6.155], [8.116, 2.613, 6.968], [3.692, 1.853, 5.232], [2.921, 3.563, 11.569], [1.792, 4.382, 9.266], [9.042, 3.619, 7.816], [3.614, 4.779, 5.333], [7.008, 1.477, 5.032], [0.927, 9.842, 12.854], [8.846, 6.849, 5.29], [9.993, 6.356, 13.949], [8.095, 0.161, 16.27], [8.65, 8.45, 7.441], [5.913, 5.393, 8.549], [3.964, 0.289, 9.179], [8.599, 3.069, 11.975], [8.458, 4.236, 10.865], [4.046, 2.54, 10.961], [5.577, 4.812, 10.004], [8.258, 2.64, 15.498], [5.251, 6.614, 15.264], [7.038, 2.917, 5.802], [7.825, 9.663, 9.667], [1.665, 5.462, 6.906], [4.788, 2.002, 12.292], [0.36, 6.194, 22.665], [6.078, 4.42, 17.004], [2.414, 4.45, 18.609], [8.0, 7.936, 20.656], [5.28, 0.94, 20.851], [5.322, 2.594, 15.425], [8.044, 2.684, 22.611], [9.506, 10.001, 18.902], [0.354, 2.694, 22.67], [7.981, 7.834, 18.439], [4.854, 6.195, 17.212], [4.557, 1.13, 14.001], [4.885, 2.539, 17.443], [0.353, 9.697, 22.671], [6.752, 4.435, 22.238], [2.336, 7.704, 18.648], [8.911, 6.174, 19.139], [2.628, 2.065, 14.452], [6.964, 4.857, 10.845], [1.693, 9.63, 18.116], [8.0, 4.433, 20.653], [8.044, 9.681, 22.617], [5.279, 4.44, 20.848], [1.502, 7.946, 22.242], [0.029, 0.942, 20.854], [10.178, 3.214, 16.857], [2.75, 7.951, 20.655], [3.888, 2.931, 19.094], [9.07, 7.437, 16.755], [8.0, 0.932, 20.658], [5.279, 7.943, 20.85], [6.697, 2.647, 18.63], [3.538, 9.897, 16.933], [0.027, 7.945, 20.855], [4.164, 2.691, 21.137], [6.75, 7.936, 22.241], [5.105, 3.263, 9.974], [4.294, 5.633, 10.536], [1.5, 0.945, 22.245], [8.049, 6.18, 22.611], [9.415, 2.69, 21.14], [6.273, 8.482, 17.096], [5.603, 2.688, 22.665], [2.795, 9.696, 22.616], [7.686, 5.558, 15.084], [1.098, 2.976, 18.341], [7.484, 4.65, 18.629], [2.16, 3.706, 13.423], [0.578, 0.772, 18.44], [9.036, 1.021, 13.63], [0.396, 4.808, 16.033], [7.664, 0.849, 18.51], [2.751, 4.443, 20.652], [2.8, 6.195, 22.606], [2.798, 2.698, 22.614], [9.417, 6.189, 21.139], [3.146, 1.354, 16.903], [4.769, 9.797, 15.29], [3.844, 6.243, 19.044], [9.413, 9.692, 21.143], [6.749, 0.935, 22.242], [6.146, 4.313, 13.652], [5.607, 6.189, 22.662], [4.167, 6.192, 21.134], [1.269, 6.118, 18.588], [0.029, 4.44, 20.854], [5.652, 0.527, 17.522], [4.205, 9.362, 18.852], [1.505, 4.443, 22.24], [4.163, 9.692, 21.141], [5.602, 9.688, 22.669], [2.75, 0.949, 20.659], [6.985, 9.574, 19.135], [4.797, 6.701, 12.852], [6.618, 0.685, 14.354], [2.111, 10.149, 15.309], [3.491, 10.252, 13.066], [3.659, 6.734, 14.207], [6.365, 6.12, 13.655], [7.384, 8.578, 14.248], [7.345, 0.993, 11.475], [2.378, 7.971, 13.951], [1.979, 1.216, 15.696], [0.478, 1.334, 16.471], [3.632, 4.547, 17.06], [9.315, 2.131, 18.603], [6.554, 9.501, 15.584], [9.428, 6.005, 15.714], [5.688, 9.555, 18.329], [6.771, 3.872, 15.296], [3.359, 7.699, 16.888], [2.47, 5.456, 10.552], [6.484, 6.399, 18.492], [7.572, 6.81, 12.491]]}, "run_times": ["melt and quench of 2 cells with the learned potential PET-MAD, 64 runs (166 atoms): 2,324 to 5,666 s each on 4 vCPUs (AMD EPYC, Intel Xeon).", "r²SCAN relaxation, 128 runs (166 atoms): 115 to 806 s each on 16 vCPUs (AMD EPYC, Intel Xeon).", "HSE06 single point, 4 runs (166 atoms): 637 to 804 s each on 16 vCPUs (AMD EPYC, Intel Xeon)."]}